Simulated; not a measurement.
{"formula": "AuZn3", "space_group": "Pmmn", "property": "electric field gradients and quadrupole couplings", "method": {"name": "r²SCAN", "program": "dft", "known_error": "These runs use's own PAW data, which differ from the ground state's."}, "notes": ["The gradients are for atoms at rest. Vzz is the tensor's principal value of largest size. A coupling is the size of eQVzz/h, for the isotope's tabulated quadrupole moment Q (Stone, IAEA, INDC(NDS)-0833, 2021). A site's number counts its element's sites in the structure's order.", "Spin–orbit coupling is left out, which can move the gradients at and beside Au. In our tests it moved some heavy elements' by next to nothing, and Bi's in Bi₂Se₃ by over half."], "caution": "Some of these results are doubtful; see the notes after them.", "values": {"sites": {"Au": {"Vzz_1e21_V_per_m2": -2.76, "asymmetry": 0.73, "Vzz_axis": "along c", "isotope": "197Au", "quadrupole_coupling_size_MHz": 36.5, "highest_NQR_line_MHz": 19.8}, "Zn1": {"Vzz_1e21_V_per_m2": 1.76, "asymmetry": 0.5, "isotope": "67Zn", "quadrupole_coupling_size_MHz": 5.2, "highest_NQR_line_MHz": 1.49}, "Zn2": {"Vzz_1e21_V_per_m2": 0.58, "asymmetry": 0.06, "isotope": "67Zn", "quadrupole_coupling_size_MHz": 1.7, "highest_NQR_line_MHz": 0.509}}}, "structure": {"origin_choice": 2, "cell": {"a": 4.417, "b": 5.578, "c": 4.805}, "sites": [["Au", "2a", 0.25, 0.25, 0.1686], ["Zn", "2b", 0.25, 0.75, 0.1637], ["Zn", "4e", 0.25, 0.0028, 0.6651]], "relaxed_in": "r²SCAN", "starting_structure": "a calculated one from the Open Quantum Materials Database"}, "ground_state": {"method": "r²SCAN", "program": "dft", "energy_above_hull_meV_per_atom": 12, "magnetic_order": "none"}, "notes_on_the_results": {"notes": ["At Au, a coarser mesh of k-points changes the gradient by 24%.", "By Löwdin's projections in the DFT code, Au's d orbitals hold 9.76 electrons, and dxy + dx²−y² − (dxz + dyz)/2 − dz² is 0.00, with z along the axis of Vzz. These counts move charge from anions to cations, so they compare only between sites with like neighbours, and to about 0.03 electron. A positive imbalance makes Vzz more positive, but uneven p orbitals, which aren't counted, often outweigh it.", "The gradient at Au is less sure than the known error says. Those of linear gold(I) were 11 to 38% too small, and those of square-planar gold(III) up to 1.9 mm/s off, most of all where the measured one is near zero.", "At Zn1 and Zn2, a coarser mesh of k-points may change the gradient by up to a quarter, or by 0.04 × 10²¹ V/m² where it is small.", "The remaining notes are on the crystal's structure and ground state.", "The crystal lies 12 meV per atom above another structure of this formula, a measured one (COD 1510324) in space group Pm-3n."]}, "run_times": {"this_property": ["r²SCAN single point with electric field gradients (8 atoms, 3,120 k-points): 1.7 min on 4 vCPUs (Intel Xeon).", "r²SCAN single point with electric field gradients on a coarser k-mesh as a check (8 atoms, 1,584 k-points): 36 s on 4 vCPUs (Intel Xeon).", "r²SCAN single point (8 atoms, 756 k-points): 28 s on 4 vCPUs (AMD EPYC).", "Together these used 11 vCPU-minutes."]}}